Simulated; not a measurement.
{"step": "MoH2Cp2* + H* → MoHCp2* + H2*", "abbreviations": {"Cp": "cyclopentadienyl, C5H5"}, "face": "tetragonal MoSi₂(112)", "about": "Part of a network of reactions for the thermal atomic layer deposition of MoSi2 on itself. The slab was cut from the crystal at rev-vdW-DF2's lattice (a = 3.215, c = 7.867 Å), and is 8.3 Å thick, with its lowest 57% of atoms held and Si outermost. In rev-vdW-DF2 it had the lowest surface energy of 19 endings of 9 low-index faces that aren't polar, each in its smallest cell, at chemical potentials midway between those of the film's equilibria with its two neighbouring solids. In rev-vdW-DF2's tests of this slab with Cl, CO and an adatom, a finer k-mesh than the energies' moved an energy of adsorption by up to 0.02 eV (1.8%), a wider cell (where the site was the same) by 0.03 eV (2.3%), and more held layers by 0.09 eV (7.4%), where the percentages are of those energies' mean size. Its outer atoms shift off their symmetric places, in patterns that lie within 0.02 eV a cell of one another. The film is taken to be this form of the crystal, though it may grow in another, or be amorphous.", "method": "Plane-wave PAW DFT in our DFT code. rev-vdW-DF2 made the structures and vibrations, from starts that learned potentials proposed, and r²SCAN+rVV10, optB88-vdW and RPBE are single points on those structures. optB88-vdW is close kin to rev-vdW-DF2, so their agreement shows little, and RPBE has no dispersion, so it binds large fragments too weakly. A star marks what is adsorbed. Each fragment is alone in its cell on a clean face, where a film that grows is crowded and rough. Energies are electronic, with no zero-point energy unless they say so. The slab is Mo32Si80, with its lowest 64 atoms held, in a cell of 1.65 nm² by 27.5 Å, with a dipole correction. Its k-mesh is 2×2 shifted for structures and 2×2 shifted for energies, which are extrapolated from a Gaussian smearing of 0.2 eV. Each energy had a search for lower electronic states. rev-vdW-DF2's also tested for a magnet, and the other methods have spin only where it found one. Wavenumbers are with the slab held still, so by the reduced mass the stretch of a bond to one of its atoms is too low, by up to about half where that atom is much the lighter. Reactants and products are each at their lowest found, and apart, from runs that aren't among those timed here. For a metal complex that any cycle doses, a whole silane, H2, O2, O3 and N2O, that is only among the forms in which it lands from the gas. Atoms count as bonded within 1.22 times the sum of their covalent radii plus 0.1 Å, and hollows of different stacking aren't told apart.", "search": "The learned potential PET-MAD began 18 scans and 40 guesses with the bonds half made, and refined the lowest, which it also tried at 24 other places. Another learned potential climbed from 32 copies of the lowest tops. DFT tried 3 of the lowest paths, and a lower one may exist. Moves between sites and conformers are taken to be faster than the step. One calculator jumped between all these structures, which is the likely cause of any warning on its trajectory's energy.", "known_errors": ["Against 15 barriers of small molecules on Ru, Rh, Ir and NiAl, derived from measurements (three are those of functionals that match molecular beams, one of them RPBE), the mean absolute error was 0.41 eV (46% of the mean size) in rev-vdW-DF2, 0.50 (55%) in r²SCAN+rVV10, 0.35 (39%) in optB88-vdW and 0.16 (18%) in RPBE. On average rev-vdW-DF2 put the 7 from the gas 0.56 eV (77%) too low, the 5 splittings on the surface 0.29 eV (31%) too low and the 3 recombinations 0.28 eV (22%) too high. In rev-vdW-DF2, 29 differences between them of over 0.2 eV (0.87 on average) were 58% off, and 86% had the right sign. So rev-vdW-DF2 missed our pass mark (0.2 eV and 25%, with differences under 50% off and 85% right in sign). RPBE met it. Trends between faces are barely tested. No measured case had a halogen, a precursor or a large ligand, or was on Mo or a silicide.", "In all 26 whole reactions that were checked against tabulated enthalpies (of metal halides, carbonyls and RuO₄), all four methods put the way from the gaseous precursor to the film too far uphill, by a mean 1.6 to 1.9 eV a molecule (47% to 57% of the mean size). Their spread doesn't show this error, and how it's shared among the steps is unknown.", "A random 162 steps were searched again on PET-MAD alone, about three times as hard and from another seed. In rev-vdW-DF2 its top was over 0.1 eV lower (about 14% of a typical barrier) in 24, and that much higher in 11. Only 10 of the lower ones were converged saddles that lead to the products, and those were at most 0.5 eV lower.", "As a test of the program alone, VASP made r²SCAN+rVV10 single points on the same structures for 1099 steps of smaller fragments without spin. Its barriers differed from our DFT code's by a mean 0.004 eV (0.6% of their mean size), and by at most 0.03."], "outcome": "The top is a saddle that was converged on DFT's forces, with a negative curvature along its mode. DFT relaxations from its two sides gave the structures before and after it. Those could stop at 0.05 eV/Å, so either may be a shelf and no true minimum.", "top_above_the_reactants_eV": {"rev-vdW-DF2": 0.94, "r²SCAN+rVV10": 1.11, "optB88-vdW": 0.96, "RPBE": 1.01, "range": "0.17 eV, 17% of their mean size (0.17 eV without RPBE)"}, "reaction_energy_eV": {"rev-vdW-DF2": 0.07, "r²SCAN+rVV10": 0.14, "optB88-vdW": 0.11, "RPBE": 0.51, "range": "0.44 eV, 212% of their mean size (0.07 eV without RPBE)", "signs": "agree"}, "rates": {"about": "By transition-state theory, at kT/h over the highest in free energy of the top and the two sides, with no tunnelling, diffusion or count of equivalent paths. Where two fragments meet, a constant is per site, and is to be multiplied by both coverages. The adsorbate's atoms vibrate harmonically on a rigid slab, with imaginary modes and those under 50 cm⁻¹ raised to that, which understates the entropy of what is loosely bound.", "°C": [200, 300, 400], "forward": {"rev-vdW-DF2_zero_point_change_to_the_top_eV": -0.07, "rev-vdW-DF2_prefactor_over_the_top_at_300_°C_per_s": "2.6e+12", "log10_rate_constant_per_s": {"rev-vdW-DF2": [3.1, 4.8, 5.9], "r²SCAN+rVV10": [1.4, 3.3, 4.7], "optB88-vdW": [2.9, 4.6, 5.8], "RPBE": [2.4, 4.2, 5.4], "range": [1.7, 1.5, 1.2], "range_without_RPBE": [1.7, 1.5, 1.2]}}, "backward": {"rev-vdW-DF2_zero_point_change_to_the_top_eV": 0.09, "rev-vdW-DF2_prefactor_over_the_top_at_300_°C_per_s": "1.8e+10", "log10_rate_constant_per_s": {"rev-vdW-DF2": [0.2, 1.7, 2.8], "r²SCAN+rVV10": [-0.8, 0.9, 2.2], "optB88-vdW": [0.4, 1.9, 3.0], "RPBE": [4.1, 5.0, 5.6], "range": [4.9, 4.1, 3.4], "range_without_RPBE": [1.2, 1.0, 0.8]}}}, "in_rev-vdW-DF2": {"apart": {"MoH2Cp2*": "Mo to 1 Si; H to 1 Si", "H*": "H to 1 Si", "MoHCp2*": "Mo to 2 Mo and 5 Si; C to 1 Si (×2); H to 1 Si", "H2*": "no bond to the slab"}, "along_the_path": {"before": {"eV_against_the_top_on_the_structures_mesh": -0.87, "parting_Mo1–H22_Å": 1.7, "forming_H22–H24_Å": 3.02, "bonded": "Mo to 1 Si; H to 1 Si"}, "top": {"eV_against_the_top_on_the_structures_mesh": 0.0, "parting_Mo1–H22_Å": 2.13, "forming_H22–H24_Å": 0.92, "bonded": "Mo to 1 Si; H to 1 Si"}, "after": {"eV_against_the_top_on_the_structures_mesh": -0.63, "parting_Mo1–H22_Å": 4.68, "forming_H22–H24_Å": 0.75, "bonded": "Mo to 1 Si"}}, "at_the_top": {"bonds_to_the_slab_Å": {"Mo1–Si(s)": [2.79], "H24–Si(s)": [1.9]}, "own_bonds_Å": {"Mo1–C2": 2.29, "Mo1–C4": 2.3, "C2–C4": 1.43, "Mo1–C6": 2.32, "C4–C6": 1.42, "Mo1–C8": 2.34, "C6–C8": 1.43, "Mo1–C10": 2.32, "C2–C10": 1.43, "C8–C10": 1.42, "Mo1–C12": 2.35, "Mo1–C14": 2.33, "C12–C14": 1.43, "Mo1–C16": 2.29, "C14–C16": 1.42, "Mo1–C18": 2.29, "C16–C18": 1.43, "Mo1–C20": 2.32, "C12–C20": 1.42, "C18–C20": 1.43, "Mo1–H22": 2.13, "Mo1–H23": 1.72}, "bader_charge_e": 0.13, "bader_charges_e": {"Mo1": 1.15, "C2": -0.13, "C4": -0.13, "C6": -0.12, "C8": -0.12, "C10": -0.13, "C12": -0.13, "C14": -0.11, "C16": -0.13, "C18": -0.13, "C20": -0.13}, "work_function_eV": {"clean": 4.59, "with_it": 3.26}, "largest_move_of_a_slab_atom_Å": 0.36, "wavenumbers_cm-1": "78i 44 50 61 73 87 102 108 185 259 308 335 341 389 399 400 509 553 579 589 590 597 757 788 795 805 807 813 820 823 824 837 840 854 886 900 911 924 968 982 984 994 996 1002 1038 1040 1042 1051 1109 1110 1233 1235 1348 1354 1356 1359 1399 1399 1410 1411 1623 1767 3117 3119 3125 3132 3139 3143 3149 3150 3158 3161", "structure_Å": "Mo1 0.00 0.00 3.04; C2 -0.95 -1.11 4.80; H3 -0.61 -0.96 5.82; C4 -1.98 -0.35 4.15; H5 -2.55 0.46 4.58; C6 -2.13 -0.90 2.85; H7 -2.83 -0.55 2.08; C8 -1.21 -1.98 2.69; H9 -1.09 -2.59 1.80; C10 -0.47 -2.10 3.89; H11 0.31 -2.83 4.08; C12 2.02 1.09 2.55; H13 2.57 1.00 1.62; C14 1.03 2.08 2.85; H15 0.67 2.83 2.16; C16 0.60 1.89 4.19; H17 -0.14 2.49 4.72; C18 1.33 0.78 4.73; H19 1.26 0.40 5.74; C20 2.20 0.28 3.71; H21 2.90 -0.55 3.80; H22 1.26 -1.43 2.09; H23 -0.94 1.02 2.03; H24 1.83 -2.04 1.71; Si(s) -0.31 0.13 0.26; Si(s) 2.53 -2.70 0.07"}}, "notes": ["Whatever has over nine atoms other than H is in a wider cell than the rest. Each energy is taken against its own cell's clean slab."], "run_times": ["a search for a fragment's poses with the learned potential PET-MAD (135 atoms): 1,533 s on 16 vCPUs (AMD EPYC).", "a search for a step's saddles with the learned potential PET-MAD (136 atoms): 3,866 s on 16 vCPUs (Intel Xeon).", "rev-vdW-DF2 search for a saddle and its ends in our DFT code, with the learned potential PET-MAD choosing the steps (136 atoms): 3,543 s on 16 vCPUs (Intel Xeon).", "rev-vdW-DF2 relaxation of a slab in our DFT code (112 atoms): 64 s on 16 vCPUs (AMD EPYC).", "rev-vdW-DF2 single point on a slab in our DFT code, with a search for lower electronic states, 3 runs (112 to 136 atoms): 41 to 714 s each on 16 vCPUs (AMD EPYC, Intel Xeon).", "r²SCAN+rVV10 single point on a slab in our DFT code, with a search for lower electronic states, 2 runs (112 to 136 atoms): 112 to 120 s each on 16 vCPUs (AMD EPYC).", "optB88-vdW single point on a slab in our DFT code, with a search for lower electronic states, 2 runs (112 to 136 atoms): 40 to 62 s each on 16 vCPUs (AMD EPYC, Intel Xeon).", "RPBE single point on a slab in our DFT code, with a search for lower electronic states, 2 runs (112 to 136 atoms): 36 s each on 16 vCPUs (AMD EPYC).", "searches for saddles and their ends with a learned potential, and not DFT (136 atoms): 28 s on one shared H100.", "rev-vdW-DF2 force constants of an adsorbate by finite differences in our DFT code, 4 runs (136 atoms): 737 to 2,731 s each on 16 vCPUs (AMD EPYC, Intel Xeon)."]}